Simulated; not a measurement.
{"formula": "YbCl3", "space_group": "P4_2/mnm", "property": "magnetic ground state among collinear orders", "method": {"name": "r²SCAN+rVV10", "program": "dft", "known_error": "On compounds of Ce, Yb and the actinides in our tests, it told rightly whether a magnet has a net moment or is an antiferromagnet in 29 of 41, and gave moments to 30 of 43 that have no magnetic order. Its competing phases and elements may have used any of our builds. Put on one zero, their energies agreed within 0.13 meV per atom in nine of ten, but about one magnetic run in fifty ended in another state."}, "notes": ["The moments are spins alone, and a site's is that within a sphere whose radius is about 0.4 of its atom's shortest bond.", "The values with spin–orbit coupling rest on a further run, with no atom moved and the spins started along c. All the others leave it out.", "r²SCAN binds trivalent Yb too weakly, by about 0.6 eV for each Yb atom beyond its usual error, and divalent YbCl₂ by 0.4, in our tests against measurement. It also puts Yb's filled 4f levels too high, which narrows the gap of a compound of divalent Yb or closes it.", "Beside the open 4f shell of trivalent Ce, Eu or Yb, the gap in r²SCAN+rVV10 usually opens at the 4f levels, and was 4 to 8 times too narrow in our tests on five oxides."], "caution": "Some of these results are doubtful; see the notes after them.", "structure": {"cell": {"a": 6.187, "c": 11.452}, "sites": [["Yb", "4e", 0, 0, 0.1707], ["Cl", "4f", 0.1959, 0.1959, 0], ["Cl", "8j", 0.2026, 0.2026, 0.3357]], "relaxed_in": "r²SCAN+rVV10", "starting_structure": "a guess, made by putting other elements into another crystal's structure, and relaxing or resizing it with learned potentials"}, "values": {"magnetic_order": "antiferromagnetic", "kind_of_order_is_decided_in_this_method": false, "net_moment_μB_per_formula_unit": 0.0, "site_moments_μB": {"Yb": [0.87, -0.87]}, "with_spin_orbit": {"sizes_of_spin_moments_μB": {"Yb": 0.8}}, "without_it_on_the_same_k_points": {"sizes_of_spin_moments_μB": {"Yb": 0.87}}, "list_of_orders": [{"order": "the ground state's order (spins opposed in all of the Yb–Yb pairs at 3.91 Å, none at 4.74 Å and none at 6.19 Å)", "energy_meV_per_magnetic_atom": -0.4}, {"order": "parallel spins", "energy_meV_per_magnetic_atom": 0}, {"order": "spins opposed in all of the Yb–Yb pairs at 3.91 Å, half at 4.74 Å and half at 6.19 Å", "energy_meV_per_magnetic_atom": 0.4}, {"order": "spins opposed in all of the Yb–Yb pairs at 3.91 Å, half at 4.74 Å and all at 6.19 Å", "energy_meV_per_magnetic_atom": 0.6}]}, "ground_state": {"method": "r²SCAN+rVV10", "program": "dft", "energy_above_hull_meV_per_atom": 13}, "notes_on_the_results": {"notes": ["By their coarse meshes of k-points, the list's energies can be several meV off.", "The crystal lies 13 meV per atom above another structure of this formula, one built by analogy with a form of YCl₃, in space group C2/m.", "The magnetic order is undecided, since the lowest states are too close to rank with confidence. One of them has a net moment of 1.0 μB per formula unit, and the values are for another. Spins are opposed in all of the Yb–Yb pairs at 3.91 Å and in none at 4.74 Å. The spins form (001) layers 1.8 to 3.9 Å apart, two up and two down.", "This is the lowest state found from ten collinear starts. The list's distances and energies, per Yb, are from rougher runs with fewer k-points, on the structure relaxed from parallel spins. With the full k-points, and relaxed only where that promised a gain, this state lies 0.4 meV per Yb below parallel spins. Relaxing this order promised next to no gain, so its structure is the one to which the parallel start relaxed. The gap depends on the order: in r²SCAN+rVV10 and on the same k-points, another state, with a net moment of 1.0 μB per formula unit, has a gap that is 0.10 eV narrower. The list leaves out further states, from +0.6 up."]}}